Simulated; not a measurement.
{"material": "amorphous Hf₅₇Zr₁₉Sc₁₆Ti₈ oxide", "family": "amorphous high-κ oxides", "design": {"base": "Hf", "second": "Zr", "second_percent": 19, "third": "Ti", "third_percent": 8, "fourth": "Sc", "fourth_percent": 16, "nitrogen": 0}, "nominal_atomic_percent": {"Hf": 19.52, "O": 65.75, "Sc": 5.48, "Ti": 2.74, "Zr": 6.51}, "method": "One cell of this glass, which learned potentials quenched from the melt and DFT then relaxed. One cell's values scatter about the glass's. Springs kept the hot anions from pairing. So fast a quench leaves more disorder than a real glass has, and the composition may really crystallise or unmix. VASP then calculated the cells in r²SCAN+rVV10 at one k-point, without spin. A cell counts as relaxed if no force is over 0.15 eV/Å. A learned potential proposes how the ions follow a strain or a field, and directions in which it slides are pinned. That can leave one cell's modulus a fifth too high. The moduli are Voigt's averages, an upper bound. Neighbours are counted within 1.32 times the cation's usual distance to its three nearest anions, and their means are over the cations. The mean bond length averages each kind of bond's median. The formation energy is from the elements' crystals and molecules, whose runs had their own cutoff and k-meshes, with no correction. The electrons' responses are plain r²SCAN's. The spectrum is of independent electrons on a finer mesh, with the empty bands raised by HSE06's shift. Tauc's line is fitted where α is 30,000 to 200,000 per cm, and no gap is given where it ends well below the cells' lowest transitions. The index is at 633 nm, from ε∞ in a finite field, with that spectrum's dispersion.", "check_against_measurements": {"summary": "Against measurements on dense films and bulk glasses of oxides and oxynitrides, this method's mean error, and its root-mean-square error in a change, were: density 1% low and 5% (45 cases); Young's modulus 18% low and 21% (29 cases); index 1% high and 3% (34 cases); dielectric constant κ 3% low and 37% (76 cases); Tauc gap 13% low and 23% (31 cases, and 1 with no value). Over amorphous materials of all sorts, they were 1% high and 2% for 50 bond lengths, and 1% high and 13% for 53 coordination numbers. No formation energy or thermal conductivity was compared.", "properties": {"density": {"bar": "met", "least_change_taken_as_resolved": "12%"}, "Young's modulus": {"bar": "missed, with an error in a change of 21% (23% among films), against a bar of 11% and 64% for predicting no change", "least_change_taken_as_resolved": "26%"}, "refractive index": {"bar": "missed, with an error in a change of 4.1% among films, against a bar of 3.5% and 19% for predicting no change", "least_change_taken_as_resolved": "7%"}, "dielectric constant κ": {"bar": "missed, with an error in a change of 37% (45% among films), against a bar of 15% and 90% for predicting no change", "least_change_taken_as_resolved": "57%"}, "Tauc gap": {"bar": "missed, with an error in a change of 23%, against a bar of 9% and 39% for predicting no change", "least_change_taken_as_resolved": "26%"}, "mean bond length": {"bar": "missed, with an error in a change of 2.7% among films, against a bar of 2% and 22% for predicting no change", "least_change_taken_as_resolved": "4%"}, "mean coordination number": {"bar": "missed, with an error in a change of 13% (15% among films), against a bar of 10% and 69% for predicting no change", "least_change_taken_as_resolved": "17%"}}}, "atoms_in_the_cell": {"Hf": 19, "O": 65, "Sc": 6, "Ti": 3, "Zr": 6}, "density_g_per_cm3": 7.635, "youngs_modulus_gpa": 179.831, "mean_coordination": 6.441, "mean_bond_length_angstrom": 2.115, "formation_energy_ev_per_atom": -3.709, "static_dielectric_constant": 21.246, "refractive_index": 2.165, "tauc_gap_ev": 4.485, "bulk_modulus_gpa": 150.098, "shear_modulus_gpa": 69.149, "electronic_dielectric_constant": 4.53, "hse06_gap_between_levels_at_gamma_ev": 4.193, "failures": [], "structure_from_the_learned_potential": {"cubic_cell_side_angstrom": 10.56, "positions_angstrom": {"Hf": [[8.994, 0.417, 7.583], [4.178, 3.989, 5.749], [2.121, 3.44, 8.394], [3.465, 9.44, 1.042], [6.105, 9.126, 8.173], [3.714, 7.743, 6.548], [7.693, 5.191, 0.68], [2.992, 0.469, 6.701], [1.088, 8.655, 8.109], [7.761, 0.961, 4.406], [5.946, 1.876, 7.698], [4.755, 3.565, 0.106], [6.51, 8.622, 0.707], [5.257, 9.594, 4.054], [0.762, 7.417, 0.702], [8.759, 7.129, 8.365], [9.688, 6.284, 3.285], [7.817, 1.334, 0.063], [0.974, 5.869, 6.289]], "O": [[3.921, 2.351, 7.044], [7.917, 6.838, 4.4], [7.5, 1.472, 6.455], [0.573, 3.202, 9.968], [2.905, 3.019, 10.279], [8.721, 4.726, 2.416], [1.209, 2.797, 2.304], [9.785, 1.153, 1.048], [1.631, 5.832, 10.216], [10.129, 5.009, 5.022], [3.555, 9.377, 5.275], [0.642, 5.754, 2.043], [7.989, 9.974, 0.882], [8.455, 3.329, 0.296], [7.376, 3.16, 4.615], [2.221, 6.839, 7.747], [4.535, 7.463, 0.798], [0.011, 10.259, 8.635], [2.15, 8.127, 2.152], [5.207, 9.565, 10.018], [2.328, 4.332, 6.374], [7.35, 9.552, 4.081], [3.919, 3.133, 3.959], [8.32, 3.86, 7.694], [0.319, 4.54, 7.843], [6.885, 6.817, 1.667], [3.646, 5.095, 1.174], [5.065, 0.122, 7.249], [5.874, 3.75, 6.888], [5.687, 1.039, 4.269], [2.3, 7.057, 5.166], [4.85, 7.37, 8.364], [3.253, 10.204, 3.033], [2.471, 0.585, 0.761], [7.249, 0.285, 8.793], [6.09, 5.128, 9.961], [9.583, 7.847, 1.85], [5.585, 5.038, 4.135], [10.14, 2.008, 6.625], [5.1, 7.483, 3.819], [10.488, 7.794, 4.395], [4.684, 5.933, 6.261], [10.247, 7.409, 6.94], [7.262, 7.861, 9.511], [3.883, 4.707, 8.787], [7.337, 6.355, 6.935], [9.16, 1.8, 9.125], [9.199, 10.433, 5.528], [0.429, 9.569, 0.572], [9.56, 2.097, 4.094], [6.053, 2.301, 9.712], [3.003, 9.292, 7.795], [5.774, 8.345, 6.065], [8.151, 8.961, 7.36], [0.318, 10.212, 3.298], [2.351, 8.322, 10.075], [4.555, 2.207, 1.713], [6.067, 4.293, 1.685], [2.301, 1.304, 4.879], [1.164, 9.812, 6.142], [1.904, 1.449, 8.229], [8.93, 5.526, 9.677], [5.362, 9.592, 2.045], [7.525, 1.79, 2.32], [10.34, 7.72, 9.46]], "Sc": [[1.699, 4.28, 0.951], [8.794, 8.486, 5.38], [9.538, 2.81, 2.226], [0.843, 1.002, 10.109], [5.856, 5.427, 7.993], [0.352, 0.904, 5.052]], "Ti": [[9.796, 9.85, 1.753], [6.28, 6.606, 5.204], [9.506, 3.75, 9.077]], "Zr": [[5.889, 2.978, 3.232], [2.839, 1.66, 2.775], [1.782, 8.842, 4.085], [3.481, 6.557, 9.771], [5.067, 6.102, 2.317], [8.97, 3.463, 5.848]]}}, "structure_relaxed_by_dft": {"cubic_cell_side_angstrom": 10.545, "positions_angstrom": {"Hf": [[8.989, 0.413, 7.581], [4.169, 3.98, 5.748], [2.112, 3.427, 8.368], [3.481, 9.431, 1.016], [6.091, 9.112, 8.158], [3.712, 7.722, 6.528], [7.665, 5.176, 0.684], [3.006, 0.46, 6.69], [1.106, 8.646, 8.108], [7.752, 0.954, 4.396], [5.955, 1.877, 7.686], [4.734, 3.547, 0.104], [6.513, 8.595, 0.703], [5.249, 9.588, 4.038], [0.763, 7.418, 0.701], [8.759, 7.128, 8.356], [9.67, 6.28, 3.28], [7.797, 1.328, 0.068], [0.964, 5.866, 6.283]], "O": [[3.918, 2.349, 7.043], [7.904, 6.836, 4.38], [7.515, 1.479, 6.438], [0.564, 3.204, 9.944], [2.882, 3.003, 10.246], [8.708, 4.723, 2.408], [1.191, 2.792, 2.299], [9.765, 1.152, 1.05], [1.619, 5.83, 10.194], [10.098, 5.016, 5.016], [3.551, 9.362, 5.261], [0.638, 5.753, 2.035], [7.977, 9.96, 0.874], [8.428, 3.322, 0.294], [7.361, 3.163, 4.607], [2.216, 6.826, 7.739], [4.533, 7.451, 0.782], [0.012, 10.239, 8.637], [2.158, 8.113, 2.146], [5.197, 9.558, 10.009], [2.318, 4.331, 6.365], [7.341, 9.532, 4.081], [3.911, 3.122, 3.959], [8.28, 3.829, 7.708], [0.287, 4.548, 7.817], [6.867, 6.803, 1.671], [3.625, 5.077, 1.158], [5.076, 0.128, 7.217], [5.867, 3.741, 6.88], [5.678, 1.037, 4.272], [2.297, 7.037, 5.153], [4.852, 7.355, 8.35], [3.275, 10.185, 3.018], [2.459, 0.581, 0.765], [7.232, 0.289, 8.777], [6.049, 5.142, 9.954], [9.559, 7.844, 1.852], [5.57, 5.029, 4.128], [10.138, 2.01, 6.633], [5.087, 7.472, 3.824], [10.483, 7.782, 4.388], [4.69, 5.916, 6.256], [10.24, 7.423, 6.928], [7.253, 7.854, 9.49], [3.872, 4.691, 8.76], [7.352, 6.343, 6.917], [9.155, 1.786, 9.129], [9.201, 10.411, 5.52], [0.435, 9.559, 0.584], [9.539, 2.096, 4.106], [6.049, 2.306, 9.698], [3.031, 9.266, 7.78], [5.762, 8.332, 6.064], [8.146, 8.954, 7.355], [0.324, 10.202, 3.292], [2.348, 8.319, 10.055], [4.544, 2.198, 1.706], [6.045, 4.291, 1.679], [2.308, 1.275, 4.866], [1.172, 9.8, 6.157], [1.896, 1.437, 8.209], [8.905, 5.529, 9.671], [5.37, 9.57, 2.037], [7.517, 1.784, 2.322], [10.327, 7.716, 9.452]], "Sc": [[1.687, 4.286, 0.944], [8.799, 8.473, 5.381], [9.525, 2.807, 2.232], [0.828, 1.005, 10.101], [5.869, 5.417, 7.981], [0.356, 0.91, 5.064]], "Ti": [[9.775, 9.838, 1.761], [6.272, 6.594, 5.18], [9.48, 3.746, 9.082]], "Zr": [[5.88, 2.977, 3.23], [2.83, 1.65, 2.769], [1.792, 8.831, 4.07], [3.475, 6.535, 9.737], [5.033, 6.098, 2.308], [8.947, 3.459, 5.853]]}}, "run_times": ["melt and quench on the learned potential PET-MAD-S 1.6 (with VASP's single points, to correct its pressure), 6 runs (97 to 102 atoms): 8,510 to 12,440 s each on 4 vCPUs (AMD EPYC).", "r²SCAN+rVV10 relaxation in VASP, 6 runs (97 to 102 atoms): 313 to 1,542 s each on 16 vCPUs (AMD EPYC, Intel Xeon).", "r²SCAN response to a field in VASP, 4 runs (97 to 102 atoms): 958 to 5,210 s each on 16 vCPUs (AMD EPYC, Intel Xeon).", "r²SCAN+rVV10 force constants in VASP, 4 runs (97 to 102 atoms): 626 to 1,253 s each on 16 vCPUs (AMD EPYC, Intel Xeon).", "r²SCAN+rVV10 elastic constants in VASP, 5 runs (97 to 102 atoms): 1,237 to 1,723 s each on 16 vCPUs (AMD EPYC).", "HSE06 levels in VASP, 4 runs (97 to 102 atoms): 177 to 381 s each on 16 vCPUs (AMD EPYC, Intel Xeon).", "r²SCAN optical spectrum in VASP, 4 runs (97 to 102 atoms): 789 to 1,030 s each on 16 vCPUs (AMD EPYC).", "r²SCAN+rVV10 elastic constants in VASP, with no result: 2,462 s on 16 vCPUs (AMD EPYC)."]}